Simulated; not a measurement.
{"formula": "CoIr2", "space_group": "Cmcm", "property": "orbital make-up of the electronic states", "method": {"name": "r²SCAN, with Löwdin's projections of the states", "program": "our DFT code", "known_error": "In our tests on 61 crystals, our DFT code and VASP agreed within 0.05 eV on a centre and 1 point on a share nine times in ten, but another choice of orbitals often changes a share by 10 to 60% of itself, and typically moves a centre by 0.1 eV, or by 0.3 for an early metal's d and 0.7 for a metal's p."}, "notes": ["Our DFT code projects the states on free atoms' orbitals, made orthogonal by Löwdin's method, and our own script averages over energy, so counts and shares are approximate.", "A shell's centre is the mean energy of the middle 80% of its filled states, over all its element's atoms, and its marks are the means around their 10% and 90% points. Its count includes its share of the bonds, so a formally empty shell has one too.", "Energies are from the Fermi level, and states are counted down to −12 eV. A shell may have gaps between its marks, so its centre is a mean and needn't be a level. Weight in a distant band can pull a mark far out, and the centre too.", "Densities of states are of both spins, and are converged to about 5%, except beside narrow peaks and in dips. Those at the Fermi level are averaged over about 0.1 eV, so beside a steep edge they take in its tail.", "The rest of the states lies in shells that aren't named, such as most elements' outer s, or in no orbital, as between the atoms. Most metals' empty p shells aren't projected on, so their neighbours' counts and shares take in part of that weight.", "These states are calculated without spin–orbit coupling, which would split Ir 5d.", "The remaining notes are on the crystal's structure and ground state.", "r²SCAN puts the magnetic metals Cr, Fe and Co too low in energy beside many of their compounds, so one that has been made can seem unstable, most of all where that element is among its competing phases.", "r²SCAN can give a metal moments that are too large, or that the real one lacks, and can choose the wrong order."], "values": {"filled_shells": {"Co 3d": {"electrons_per_atom": 7.7, "centre_eV": -2.72, "lower_mark_eV": -5.2, "upper_mark_eV": -0.7}, "Ir 5d": {"electrons_per_atom": 7.9, "centre_eV": -3.8, "lower_mark_eV": -6.6, "upper_mark_eV": -0.9}}, "states_at_the_fermi_level_per_eV_per_atom": 0.78, "mean_states_per_eV_per_atom_in_ranges_from_the_fermi_level": {"−1.5 to 0 eV": 1.15, "−0.3 to 0 eV": 0.86, "0 to 0.3 eV": 0.79, "0 to 1.5 eV": 1.06}, "shares_at_the_fermi_level_percent": {"Ir 5d": 57, "Co 3d": 36, "the rest": 8}, "states_at_the_fermi_level_per_eV_per_atom_of_its_element": {"Co 3d": 0.83, "Ir 5d": 0.66}}, "structure": {"cell": {"a": 3.738, "b": 11.285, "c": 3.768}, "sites": [["Co", "4c", 0, 0.0782, 0.25], ["Ir", "4c", 0, 0.417, 0.25], ["Ir", "4c", 0, 0.7531, 0.25]], "relaxed_in": "r²SCAN", "starting_structure": "a calculated one from the Alexandria database"}, "ground_state": {"method": "r²SCAN", "program": "our DFT code", "energy_above_hull_meV_per_atom": 33, "magnetic_order": "antiferromagnetic"}, "notes_on_the_results": {"notes": ["Within 1.5 eV of the Fermi level the density of states, per eV and atom and averaged over about 0.1 eV, is highest (1.34) at −1.05 eV. Within 1.5 eV of the Fermi level it is lowest (0.60) at the upper end of that range."]}, "run_times": {"this_property": ["Our DFT code, r²SCAN single point with density of states (12 atoms, 350 k-points, 2,040-point k-mesh for the density of states, spin-polarised): 75 s on 16 vCPUs (AMD EPYC)."]}}